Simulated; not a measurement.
{"formula": "BaPb2(BO3)2", "space_group": "P-3", "property": "electric field gradients and quadrupole couplings", "method": {"name": "r²SCAN+rVV10", "program": "dft", "known_error": "In our tests on 74 crystals, 83 quadrupole couplings of various elements lay typically 10% from the measured ones, and within 25% four times in five, though small ones can be far off."}, "notes": ["The gradients are for atoms at rest. Vzz is the tensor's principal value of largest size. A coupling is the size of eQVzz/h, for the isotope's tabulated quadrupole moment Q (Stone, IAEA, INDC(NDS)-0833, 2021).", "Spin–orbit coupling is left out, which can move the gradients at and beside Pb. In our tests it moved some heavy elements' by next to nothing, and Bi's in Bi₂Se₃ by over half.", "We haven't compared a gradient at Pb with measurement, so the known error doesn't cover it.", "The remaining notes are on the crystal's structure and ground state.", "The gap in r²SCAN+rVV10 is typically 20 to 30% too narrow, by our tests."], "caution": "Some of these results are doubtful; see the notes after them.", "values": {"sites": {"Ba": {"Vzz_1e21_V_per_m2": -12.1, "asymmetry": 0.0, "isotope": "137Ba", "quadrupole_coupling_size_MHz": 69.1, "highest_NQR_line_MHz": 34.5}, "Pb": {"Vzz_1e21_V_per_m2": -35.4, "asymmetry": 0.0}, "B": {"Vzz_1e21_V_per_m2": 2.62, "asymmetry": 0.0, "Vzz_axis": "along c", "isotope": "11B", "quadrupole_coupling_size_MHz": 2.57, "highest_NQR_line_MHz": 1.28}, "O": {"Vzz_1e21_V_per_m2": 6.57, "asymmetry": 0.98, "isotope": "17O", "quadrupole_coupling_size_MHz": 4.06, "highest_NQR_line_MHz": 1.08}}}, "structure": {"cell": {"a": 5.176, "c": 8.523}, "sites": [["Ba", "1a", 0, 0, 0], ["Pb", "2d", "1/3", "2/3", 0.349], ["B", "2d", "1/3", "2/3", 0.7925], ["O", "6g", 0.0517, 0.4194, 0.7964]], "relaxed_in": "r²SCAN+rVV10", "starting_structure": "a calculated one from the Alexandria database"}, "ground_state": {"method": "r²SCAN+rVV10", "program": "dft", "energy_above_hull_meV_per_atom": 44, "magnetic_order": "none"}, "notes_on_the_results": {"notes": ["By Löwdin's projections, B's p orbital along the axis of Vzz holds 0.55 electrons, and the two across it 0.64 each on average. These counts move charge from anions to cations, so they compare only between sites with like neighbours, and to about 0.03 electron. In our tests an imbalance of under 0.2 electron followed the gradient poorly.", "Where the asymmetry is near 1, Vzz's sign and axis say little."]}, "run_times": {"this_property": ["r²SCAN+rVV10 single point with electric field gradients (11 atoms, 245 k-points): 19 s on 4 vCPUs (Intel Xeon).", "r²SCAN+rVV10 single point (11 atoms, 245 k-points): 21 s on 4 vCPUs (Intel Xeon).", "Together these used 2.7 vCPU-minutes."]}}